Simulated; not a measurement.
{"formula": "U2W3Si4", "space_group": "P2_1/c", "property": "electric field gradients and quadrupole couplings", "method": {"name": "r²SCAN", "program": "dft", "known_error": "In our tests on 74 crystals, none a known magnet or with a U, 83 quadrupole couplings lay typically 10% from the measured ones, but small ones can be far off, and in four salts with nearly degenerate d orbitals Fe's Mössbauer splittings were mostly 1.6 to 3 times too large."}, "notes": ["The gradients are for atoms at rest. Vzz is the tensor's principal value of largest size. A site's number counts its element's sites in the structure's order.", "Spin–orbit coupling is left out, which can move the gradients at and beside U and W. In our tests it moved some heavy elements' by next to nothing, and Bi's in Bi₂Se₃ by over half.", "We haven't compared a gradient at W1 and W2 with measurement, so the known error doesn't cover it.", "The gradients are those of the magnetic state, whose order, uneven filling of the orbitals or slight distortion can give a site a gradient or an asymmetry that the structure's symmetry forbids. Where it makes a site's atoms differ, the largest is given.", "The remaining notes are on the crystal's structure and ground state.", "A partly filled 5f shell has several states in r²SCAN, and a calculation can end in one that is up to 0.1 eV per atom above the lowest, with another gap and another ranking of the magnetic orders. In our tests, r²SCAN's volumes for metals with moments on uranium ran from 4% too small to 7% too large.", "DFT can miss strong correlation in the 5f bands of uranium, so the real states at the Fermi level may be quite different.", "r²SCAN can give a metal moments that are too large, or that the real one lacks, and can choose the wrong order."], "caution": "Some of these results are doubtful; see the notes after them.", "structure": {"cell": {"a": 6.877, "b": 6.907, "c": 6.733, "beta": 109.44}, "sites": [["U", "4e", 0.3121, 0.1656, 0.4418], ["W", "2a", 0, 0, 0], ["W", "4e", 0.2547, 0.6633, 0.2469], ["Si", "4e", 0.0024, 0.633, 0.869], ["Si", "4e", 0.4094, 0.5434, 0.6291]], "relaxed_in": "r²SCAN", "starting_structure": "a calculated one from the Materials Project"}, "values": {"sites": {"U": {"Vzz_1e21_V_per_m2": null}, "W1": {"Vzz_1e21_V_per_m2": -3.41, "asymmetry": 0.83}, "W2": {"Vzz_1e21_V_per_m2": 13.1, "asymmetry": 0.43}, "Si1": {"Vzz_1e21_V_per_m2": 2.37, "asymmetry": 0.42, "Vzz_axis": "towards a neighbouring Si"}, "Si2": {"Vzz_1e21_V_per_m2": 2.04, "asymmetry": 0.63, "Vzz_axis": "at 15° to its shortest bond (to Si)"}}}, "ground_state": {"method": "r²SCAN", "program": "dft", "energy_above_hull_meV_per_atom": 0, "magnetic_order": "ferromagnetic"}, "notes_on_the_results": {"notes": ["In 10²¹ V/m², Vzz comes out as +18.5 (asymmetry 0.29) at U. That isn't given as a value, since the f shell may be partly filled, and this calculation can't be relied on for which of its orbitals are filled.", "By Löwdin's projections, Si1's p orbital along the axis of Vzz holds 0.87 electrons, and the two across it 0.98 each on average; Si2's p orbital along the axis of Vzz holds 0.88 electrons, and the two across it 0.97 each on average. These counts move charge from anions to cations, so they compare only between sites with like neighbours, and to about 0.03 electron. In our tests an imbalance of under 0.2 electron followed the gradient poorly.", "At W1 and W2, a coarser mesh of k-points may change the gradient by up to a quarter, or by 0.04 × 10²¹ V/m² where it is small.", "Where the asymmetry is near 1, Vzz's sign and axis say little.", "The remaining notes are on the crystal's structure and ground state.", "The ground state's moments on uranium are the spins alone, without the orbital moments that spin–orbit coupling brings. The real moments on uranium, and their order, may be quite different, and in many such metals they vanish."]}, "run_times": {"this_property": ["r²SCAN single point with electric field gradients, 2 runs (18 atoms, spin-polarised): 2.8 min (280 k-points) and 6.0 min (640 k-points) on 16 vCPUs (AMD EPYC).", "r²SCAN single point (18 atoms, 320 k-points, spin-polarised): 3.6 min on 16 vCPUs (AMD EPYC).", "Together these used 3.3 vCPU-hours."]}}